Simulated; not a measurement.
{"series": "Binding of L, with a charge of 0, to give Cr(III) with 1 × L, at a net charge of +3", "what_changes": "the ligand L", "about": "These values are gathered from the members' own records, and the series may have further members that aren't given here. A pair of members is compared in the methods that have both. The methods disagree on it if two put it in opposite orders, each by more than any stated margin, and it's otherwise too close to tell if one is within that margin. Signs are counted likewise. A percentage is null where the mean size is within the margin. Agreement between methods doesn't show that they're right.", "quantities": [{"quantity": "log₁₀ K of binding, with 12 outer waters", "methods_and_checks": ["Single points in def2-TZVPD and SMD water, with any CCSD(T) in a local approximation (DLPNO) and near its basis limit, on B3LYP-D4's structures and vibrations of the lowest forms that a learned potential proposed, at 25 °C. Any CCSD(T) has ωB97M-V's outer waters. All methods share their arrangements, which scatter by about 6 kJ/mol a solute, so small differences between members may be chance. Against 553 binding constants that were measured, or follow from measured constants, ωB97M-V's values with 12 outer waters were 2.5 powers of ten off on average (50% of their mean size), with a mean error of +1.8. The other methods' average misses were: PBE0-D3(BJ) 3.3, r²SCAN-D4 2.9, CCSD(T) 2.5 (on 131). Between like-charged cases that differ only in the ion or the ligand, the 2741 changes were off by 67% of their measured mean size, and 92% of the 1754 of a power of ten or more had the right sign. Within one oxidation state, the 2708 changes were off by 67% of their measured mean size, and 92% of the 1736 of a power of ten or more had the right sign. The check of ωB97M-V, whose marks were 2 powers of ten, 50% and 85%, was missed."], "members": [{"member": "1,2,4-triazole, as C₂H₃N₃", "note": "[Cr(H₂O)₆]³⁺ + C₂H₃N₃ ⇌ [Cr(C₂H₃N₃)(H₂O)₅]³⁺ + H₂O.", "ωB97M-V": 3.9, "PBE0-D3(BJ)": 3.7, "r²SCAN-D4": 3.7}, {"member": "ammonia, as NH₃", "note": "[Cr(H₂O)₆]³⁺ + NH₃ ⇌ [Cr(NH₃)(H₂O)₅]³⁺ + H₂O.", "ωB97M-V": 6.4, "PBE0-D3(BJ)": 6.4, "r²SCAN-D4": 5.7}, {"member": "benzotriazole, as C₆H₅N₃", "note": "[Cr(H₂O)₆]³⁺ + C₆H₅N₃ ⇌ [Cr(C₆H₅N₃)(H₂O)₅]³⁺ + H₂O.", "ωB97M-V": 1.0, "PBE0-D3(BJ)": 1.0, "r²SCAN-D4": 0.3}, {"member": "ethanolamine, as C₂H₇NO", "note": "[Cr(H₂O)₆]³⁺ + C₂H₇NO ⇌ [Cr(C₂H₈NO)(OH)(H₂O)₄]³⁺ + H₂O.", "ωB97M-V": 3.8, "PBE0-D3(BJ)": 2.9, "r²SCAN-D4": 2.9}, {"member": "ethylenediamine, as C₂H₈N₂", "note": "[Cr(H₂O)₆]³⁺ + C₂H₈N₂ ⇌ [Cr(C₂H₈N₂)(H₂O)₄]³⁺ + 2 H₂O. Its record lists a doubt.", "ωB97M-V": 11.1, "PBE0-D3(BJ)": 12.3, "r²SCAN-D4": 10.1}, {"member": "hydroxylamine, as NH₂OH", "note": "[Cr(H₂O)₆]³⁺ + NH₂OH ⇌ [Cr(NH₂OH)(H₂O)₅]³⁺ + H₂O.", "ωB97M-V": 5.0, "PBE0-D3(BJ)": 4.8, "r²SCAN-D4": 5.0}, {"member": "imidazole, as C₃H₄N₂", "note": "[Cr(H₂O)₆]³⁺ + C₃H₄N₂ ⇌ [Cr(C₃H₄N₂)(H₂O)₅]³⁺ + H₂O.", "ωB97M-V": 5.4, "PBE0-D3(BJ)": 5.3, "r²SCAN-D4": 4.7}, {"member": "pyrazole, as C₃H₄N₂", "note": "[Cr(H₂O)₆]³⁺ + C₃H₄N₂ ⇌ [Cr(C₃H₄N₂)(H₂O)₅]³⁺ + H₂O.", "ωB97M-V": 4.3, "PBE0-D3(BJ)": 3.8, "r²SCAN-D4": 3.6}], "agreement": {"margin": 0.5, "all methods": {"on_each_member's_sign": {"agree": 7, "disagree": 0, "too_close_to_tell": 1}, "on_each_pair's_order": {"agree": 24, "disagree": 0, "too_close_to_tell": 4}}, "PBE0-D3(BJ) against ωB97M-V": {"on_each_member's_sign": {"agree": 8, "disagree": 0}, "on_each_pair's_order": {"agree": 24, "disagree": 0, "too_close_to_tell": 4}, "mean_difference": -0.0875, "mean_absolute_difference_as_percent_of_the_mean_size": 7.6, "mean_absolute_difference_in_changes_between_members_as_percent_of_their_mean_size": 20.1}, "r²SCAN-D4 against ωB97M-V": {"on_each_member's_sign": {"agree": 7, "disagree": 0, "too_close_to_tell": 1}, "on_each_pair's_order": {"agree": 24, "disagree": 0, "too_close_to_tell": 4}, "mean_difference": -0.612, "mean_absolute_difference_as_percent_of_the_mean_size": 12.0, "mean_absolute_difference_in_changes_between_members_as_percent_of_their_mean_size": 11.8}}}, {"quantity": "log₁₀ K of binding, with no outer waters", "methods_and_checks": ["Single points in def2-TZVPD and SMD water, with any CCSD(T) in a local approximation (DLPNO) and near its basis limit, on B3LYP-D4's structures and vibrations of the lowest forms that a learned potential proposed, at 25 °C. Each species' form was chosen by ωB97M-V, allowing for outer waters, and so needn't be its lowest without them, or in another method. Against 553 binding constants that were measured, or follow from measured constants, ωB97M-V's values with no outer waters were 9.3 powers of ten off on average (185% of their mean size), with a mean error of +9.3. The other methods' average misses were: PBE0-D3(BJ) 10.0, r²SCAN-D4 10.1, LC-ωPBE-D3(BJ) 10.4, CCSD(T) 9.1 (on 188). Between like-charged cases that differ only in the ion or the ligand, the 2741 changes were off by 121% of their measured mean size, and 93% of the 1754 of a power of ten or more had the right sign. Within one oxidation state, the 2708 changes were off by 120% of their measured mean size, and 93% of the 1736 of a power of ten or more had the right sign. The check of ωB97M-V, whose marks were 2 powers of ten, 50% and 85%, was missed."], "members": [{"member": "1,2,4-triazole, as C₂H₃N₃", "note": "[Cr(H₂O)₆]³⁺ + C₂H₃N₃ ⇌ [Cr(C₂H₃N₃)(H₂O)₅]³⁺ + H₂O.", "ωB97M-V": 3.1, "PBE0-D3(BJ)": 3.9, "r²SCAN-D4": 2.9, "LC-ωPBE-D3(BJ)": 4.6}, {"member": "ammonia, as NH₃", "note": "[Cr(H₂O)₆]³⁺ + NH₃ ⇌ [Cr(NH₃)(H₂O)₅]³⁺ + H₂O.", "ωB97M-V": 7.8, "PBE0-D3(BJ)": 8.9, "r²SCAN-D4": 8.2, "LC-ωPBE-D3(BJ)": 9.1}, {"member": "benzotriazole, as C₆H₅N₃", "note": "[Cr(H₂O)₆]³⁺ + C₆H₅N₃ ⇌ [Cr(C₆H₅N₃)(H₂O)₅]³⁺ + H₂O.", "ωB97M-V": 1.0, "PBE0-D3(BJ)": 2.2, "r²SCAN-D4": 1.6, "LC-ωPBE-D3(BJ)": 2.7}, {"member": "ethanolamine, as C₂H₇NO", "note": "[Cr(H₂O)₆]³⁺ + C₂H₇NO ⇌ [Cr(C₂H₈NO)(OH)(H₂O)₄]³⁺ + H₂O.", "ωB97M-V": 10.2, "PBE0-D3(BJ)": 11.5, "r²SCAN-D4": 11.7, "LC-ωPBE-D3(BJ)": 11.6}, {"member": "ethylenediamine, as C₂H₈N₂", "note": "[Cr(H₂O)₆]³⁺ + C₂H₈N₂ ⇌ [Cr(C₂H₈N₂)(H₂O)₄]³⁺ + 2 H₂O. Its record lists a doubt.", "ωB97M-V": 18.0, "PBE0-D3(BJ)": 19.9, "r²SCAN-D4": 18.4, "LC-ωPBE-D3(BJ)": 21.2}, {"member": "hydroxylamine, as NH₂OH", "note": "[Cr(H₂O)₆]³⁺ + NH₂OH ⇌ [Cr(NH₂OH)(H₂O)₅]³⁺ + H₂O.", "ωB97M-V": 6.8, "PBE0-D3(BJ)": 8.0, "r²SCAN-D4": 8.5, "LC-ωPBE-D3(BJ)": 7.7}, {"member": "imidazole, as C₃H₄N₂", "note": "[Cr(H₂O)₆]³⁺ + C₃H₄N₂ ⇌ [Cr(C₃H₄N₂)(H₂O)₅]³⁺ + H₂O.", "ωB97M-V": 6.6, "PBE0-D3(BJ)": 7.5, "r²SCAN-D4": 6.6, "LC-ωPBE-D3(BJ)": 8.2}, {"member": "pyrazole, as C₃H₄N₂", "note": "[Cr(H₂O)₆]³⁺ + C₃H₄N₂ ⇌ [Cr(C₃H₄N₂)(H₂O)₅]³⁺ + H₂O.", "ωB97M-V": 4.0, "PBE0-D3(BJ)": 5.0, "r²SCAN-D4": 4.2, "LC-ωPBE-D3(BJ)": 5.4}], "agreement": {"margin": 0.5, "all methods": {"on_each_member's_sign": {"agree": 8, "disagree": 0}, "on_each_pair's_order": {"agree": 26, "disagree": 0, "too_close_to_tell": 2}}, "PBE0-D3(BJ) against ωB97M-V": {"on_each_member's_sign": {"agree": 8, "disagree": 0}, "on_each_pair's_order": {"agree": 27, "disagree": 0, "too_close_to_tell": 1}, "mean_difference": 1.18, "mean_absolute_difference_as_percent_of_the_mean_size": 16.3, "mean_absolute_difference_in_changes_between_members_as_percent_of_their_mean_size": 6.3}, "r²SCAN-D4 against ωB97M-V": {"on_each_member's_sign": {"agree": 8, "disagree": 0}, "on_each_pair's_order": {"agree": 26, "disagree": 0, "too_close_to_tell": 2}, "mean_difference": 0.575, "mean_absolute_difference_as_percent_of_the_mean_size": 8.7, "mean_absolute_difference_in_changes_between_members_as_percent_of_their_mean_size": 13.2}, "LC-ωPBE-D3(BJ) against ωB97M-V": {"on_each_member's_sign": {"agree": 8, "disagree": 0}, "on_each_pair's_order": {"agree": 27, "disagree": 0, "too_close_to_tell": 1}, "mean_difference": 1.62, "mean_absolute_difference_as_percent_of_the_mean_size": 22.6, "mean_absolute_difference_in_changes_between_members_as_percent_of_their_mean_size": 11.3}}}, {"quantity": "the product's shortest bond from the centre to that ligand, in Å", "methods_and_checks": ["B3LYP-D4 in C-PCM water, with no outer waters. Each species' form was chosen by ωB97M-V, allowing for outer waters, and so needn't be its lowest without them, or in another method."], "members": [{"member": "1,2,4-triazole, as C₂H₃N₃", "note": "In [Cr(C₂H₃N₃)(H₂O)₅]³⁺.", "B3LYP-D4": 2.023}, {"member": "ammonia, as NH₃", "note": "In [Cr(NH₃)(H₂O)₅]³⁺.", "B3LYP-D4": 2.041}, {"member": "benzotriazole, as C₆H₅N₃", "note": "In [Cr(C₆H₅N₃)(H₂O)₅]³⁺.", "B3LYP-D4": 2.029}, {"member": "ethanolamine, as C₂H₇NO", "note": "In [Cr(C₂H₈NO)(OH)(H₂O)₄]³⁺.", "B3LYP-D4": 2.013}, {"member": "ethylenediamine, as C₂H₈N₂", "note": "In [Cr(C₂H₈N₂)(H₂O)₄]³⁺.", "B3LYP-D4": 2.053}, {"member": "hydroxylamine, as NH₂OH", "note": "In [Cr(NH₂OH)(H₂O)₅]³⁺.", "B3LYP-D4": 1.909}, {"member": "imidazole, as C₃H₄N₂", "note": "In [Cr(C₃H₄N₂)(H₂O)₅]³⁺.", "B3LYP-D4": 2.004}, {"member": "pyrazole, as C₃H₄N₂", "note": "In [Cr(C₃H₄N₂)(H₂O)₅]³⁺.", "B3LYP-D4": 2.009}]}]}